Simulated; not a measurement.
{"film": "amorphous Ga–Zn oxide (Ga:Zn = 1:5)", "defect": "one H in an oxygen vacancy", "method": "Plane-wave PAW DFT in VASP 6.6.1, with the potentials In_d, Ga_d_GW, Zn, O and H, at 450 eV, in a periodic amorphous cell of about 72 metal atoms, made self-consistent at the one k-point (¼, ¼, ¼). Each run begins with a rough one in PBEsol, which in a charged cell gives a BRMIX warning, as it starts from neutral atoms. Every run is a single point at a structure that r²SCAN relaxed in our DFT code, in a cell that a learned potential had quenched. A defect's structure is a minimum from a search about one site. It needn't be the lowest there, nor its charge the stable one. The cell has one defect for about 100 O, and a uniform background cancels any charge. Its O are matched to the perfect film's by the least movement, which also names any vacant site, and a distance from the defect is from the nearest of that site and its H. r²SCAN and LAK are meta-GGAs, and HSE06 is a screened hybrid. A shift is a core electron's binding energy, as XPS sees it, less its element's mean in the perfect cell. An initial-state shift has no hole, and is that of the depth of r²SCAN's 1s level, for the metals too. A shift with the hole comes from the cost in total energy of taking an electron from one atom's O 1s, In 3d, Ga 2p or Zn 2p shell and out of the cell, while the valence electrons relax, without spin, and the atoms and the other core electrons are held. That cost less the 1s level's depth is set against its mean over eight O, or two atoms of that metal, drawn at random from the perfect cell, and the difference is added to the initial-state shift. A defect's cell is aligned with the perfect one on the levels of the half of the atoms that lie furthest from the defect. The atoms described are any hydroxyl's O, the nearest metal to any H on metal and, where electrons are trapped, the nearby metal or pair of metals whose spheres gain most s electrons in r²SCAN. Beside an H, those must also match the metals that hold the electrons in our DFT code. If that leaves no O or no metal, the most changed one is added, which is that within 4 Å whose 1s level the defect moves most, up or down. In, Ga and Zn count as bonded to O within 2.65, 2.35 and 2.5 Å, and to H within 2.45, 2.2 and 2.25, and H to O within 1.3.", "film's_making": "The film is modelled by 7 cubic, periodic and stoichiometric cells of 150 atoms, with no surface and no hydrogen of their own. A learned potential cooled each from a melt, at 30 K/ps from 1,900 to 700 K, at no pressure. Most compositions were cooled more slowly, but those like this one then tend to crystallise. 1 more of this film's cells was dropped for beginning to crystallise. r²SCAN relaxed the cells to zero pressure, though a cube keeps a shear stress of about 1 GPa, and aged them: it put a vacancy (neutral, and +2) or a proton at each O, or a hydride beside each metal atom, relaxed, undid that and relaxed again, and kept any form that was over 0.04 eV lower with no O–O or metal–metal bond. A wider search can still find lower ones. A sputtered or ALD film isn't made so, and its structure may differ.", "known_errors": "An initial-state shift can have the wrong sign beside a defect: in our first 450 or so defects, r²SCAN's hole added 0.4 to 1.0 eV at a hydroxyl, and took 0.3 to 1.0 eV from a metal with trapped electrons, 0.2 ± 0.1 from a hydride's metal and 0.1 ± 0.2 from an O beside a vacancy. Beside a charged defect that was alone, with no free carriers, the shifts would be roughly 0.2 eV higher for each positive charge and lower for each negative one, which can be 100% of them, and that isn't added. The few drawn atoms leave the zero of the shifts with a hole unsure by about 0.04 eV, or 8% of a shift of 0.5 eV. In five defects' cells, a cutoff of 600 eV or four k-points moved r²SCAN's shifts by at most 0.01 eV, or 2% of their mean size. Between gases, such shifts were within about 5% of those of PySCF with all electrons, though each metal had only two or three gases. No larger cell was tried, and no second code has repeated a film.", "lab_check": "Against hydroxyls' measured O 1s shifts in eight crystalline hydroxides and oxyhydroxides, r²SCAN's were 14% (0.16 eV) off on average, mostly too small, which passes our bar of 25%. LAK's and HSE06's were 12% off. In amorphous InGaZnO₄, ZnGa₂O₄ and ZnAl₂O₄, seven separations of O 1s from a metal's line, less the same in that metal's own oxide, were 92% (0.23 eV) off in r²SCAN, which misses that bar, though the sources themselves scatter by 0.1 to 0.3 eV. The shifts of metal–metal bonds in GaSe and InSe had the right sign and were 33% too small, but are too few for a test. No shift at a vacancy or a hydride was checked.", "series": "XPS shifts: single H atoms in oxygen vacancies in amorphous Ga–Zn oxide (Ga:Zn = 1:5)", "cell": {"name": "cell 2, site 83", "atoms_with_no_defect": "Ga12 Zn60 O78", "side_Å": 12.43, "film's_density_g/cm³": 5.27}, "charge": "+1", "hydrogen_is": "H on metal", "metals_about_the_vacant_site_in_the_perfect_film": "GaZn2", "atoms_within_4_Å_of_the_defect_or_described_below,_by_their_numbers_in_this_cell,_xyz_in_Å": "the vacant site: 0.24 0.12 0.50; H 149: 0.00 0.00 0.00; Ga 3: 0.98 0.63 -1.15; Zn 32: -0.58 -1.66 0.36; Zn 28: 1.12 0.08 2.99; O 90: 1.19 2.39 -0.53; O 99: 2.24 -1.01 2.04; O 116: -2.04 -1.61 -0.94; Zn 48: 2.45 -1.58 0.19; O 73: 2.67 -0.06 -1.03; Zn 37: 1.84 2.44 1.24; O 80: 0.95 -2.77 -0.08; O 95: 0.39 0.53 -2.89; O 140: -1.39 2.21 2.11; O 115: -1.11 -2.27 2.20; O 87: 1.99 1.88 2.99; O 121: -0.44 0.11 4.03; Zn 52: -1.99 -1.00 3.38; O 92: -3.32 -0.17 1.87; Ga 9: -3.10 1.70 1.57; Zn 53: -3.65 -1.27 0.14; Zn 25: -2.52 -1.02 -2.82; Zn 41: -1.12 1.61 -3.41; O 88: -3.46 1.88 -0.21; Ga 0: 0.53 -1.10 -3.81", "about_this_form": ["The film doesn't go back once this defect is undone, so its changes include a lasting rearrangement."], "atoms": [{"line": "O 1s of atom 99", "is": "the most changed O within 4 Å", "neighbours_(and_how_many_O_each_metal_has)": "Zn at 1.83 Å (3 O), Zn at 1.90 Å (4 O), Zn at 1.94 Å (4 O)", "from_the_defect_Å": 2.76, "in_the_perfect_film": "Zn at 1.87 Å (4 O), Zn at 1.91 Å (4 O), Zn at 1.93 Å (4 O)", "moved_from_there_Å": 0.18, "initial-state_shift_in_r²SCAN_eV": -0.43, "of_which_the_change_from_the_perfect_film_eV": 0.51, "shift_with_the_hole_eV": {"r²SCAN": -0.43, "LAK": -0.42, "HSE06": -0.48}}, {"line": "Ga 2p of atom 3", "is": "the nearest metal to an H on metal", "neighbours": "O at 1.82, 1.84 and 1.88 Å; H at 1.64 Å; nearest metal Zn at 2.97 Å", "from_the_defect_Å": 1.64, "in_the_perfect_film": "O at 1.83, 1.84, 1.84 and 1.89 Å; nearest metal Zn at 2.96 Å", "moved_from_there_Å": 0.09, "initial-state_shift_in_r²SCAN_eV": 0.41, "of_which_the_change_from_the_perfect_film_eV": 0.62, "shift_with_the_hole_eV": {"r²SCAN": 0.25, "LAK": 0.26, "HSE06": 0.26}}], "other_atoms_within_4_Å": {"columns": "the atom (and its neighbours), its distance from the defect in Å, its initial-state shift in r²SCAN, and the change in that from the perfect film, in eV", "rows": ["Zn 32 (3 O and 1 H, was 4 O) 1.79 0.39 0.93", "Zn 28 (3 O, was 4 O) 2.63 0.74 1.13", "O 90 (GaZn3) 2.67 0.77 0.20", "O 116 (Zn4) 2.77 -0.17 0.08", "Zn 48 (4 O) 2.81 -0.41 0.25", "O 73 (GaZn2) 2.86 -0.24 0.14", "Zn 37 (3 O) 2.92 1.34 0.09", "O 80 (GaZn2) 2.93 -0.42 0.20", "O 95 (Ga2Zn) 2.97 0.41 0.21", "O 140 (GaZn2) 3.10 -0.26 0.27", "O 115 (Zn4) 3.22 -0.17 0.21", "O 87 (GaZn3) 3.52 0.82 0.28", "O 121 (Zn4) 3.60 0.36 0.50", "Zn 52 (5 O) 3.81 -0.05 0.21", "O 92 (GaZn3) 3.81 0.39 0.00", "Ga 9 (4 O) 3.84 -0.39 0.04", "Zn 53 (4 O) 3.86 -0.18 0.02", "Zn 25 (4 O) 3.92 -0.85 -0.01", "Zn 41 (4 O) 3.93 -0.21 0.07", "O 88 (GaZn2) 3.94 -0.47 -0.01", "Ga 0 (4 O) 4.00 -0.25 -0.01"]}, "initial-state_shifts_in_r²SCAN_of_the_cell's_77_O": {"mean_change_from_the_perfect_film_of_the_12_within_4_Å_eV": 0.22, "greatest_eV": {"here": 0.82, "at_the_same_sites_in_the_perfect_film": 0.72}, "number_over_+0.8_eV": {"here": 1, "at_the_same_sites_in_the_perfect_film": 0}}, "rough_addition_to_the_shifts_beside_the_defect_if_it_were_alone,_with_no_background_or_free_carriers,_as_a_point_charge_in_the_film's_calculated_static_permittivity_eV": 0.24, "mean_seconds_for_one_hole_on_16_vCPUs,_with_the_last_two_starting_from_r²SCAN's_orbitals": {"the start in PBEsol": 256, "r²SCAN": 290, "LAK": 342, "HSE06": 2317}, "run_times": ["r²SCAN ground state, with core levels and field gradients, in VASP, 2 runs (150 atoms): 541 to 600 s each on 16 vCPUs (AMD EPYC).", "single points with a core hole in r²SCAN, then LAK, then HSE06, in VASP, 2 runs (150 atoms): 3,101 to 3,313 s each on 16 vCPUs (AMD EPYC, Intel Xeon).", "LAK ground state, with core levels and field gradients, in VASP (150 atoms): 556 s on 16 vCPUs (AMD EPYC).", "HSE06 ground state, with core levels and field gradients, in VASP (150 atoms): 3,041 s on 16 vCPUs (AMD EPYC)."]}